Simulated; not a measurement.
{"formula": "AlTe", "space_group": "P6_3/mmc", "property": "phonon spectrum", "method": {"name": "harmonic phonons by finite displacements in r²SCAN+rVV10", "program": "The DFT code for the forces and phonopy 4.13 for the interpolation, with our own scripts for the force constants and sums", "known_error": "In our tests of r²SCAN on insulators without moments, the highest optical frequency at Γ, without any longitudinal shift, was typically 1.3% from the measured one (91 crystals) and the entropy at 298 K 1.2% (62), with nine in ten within about 6 and 4%, but one soft polar mode was 30% too low."}, "notes": ["The force constants are from frozen waves at 8 distinct wavevectors, on a superlattice that is at least 16 Å across.", "The LO–TO splitting is from Born charges and ε∞ found by perturbation theory with r²SCAN.", "The sums over the modes are given whether or not the crystal survives to each temperature, and leave out anharmonicity and thermal expansion.", "An instability between the calculated wavevectors could be missed, as could a weak one to a uniform strain.", "The Debye temperature is that of a Debye spectrum with the same mean frequency, and can lie far from the usual one, which rests on the sound waves.", "The dispersion's lines are in the reciprocal axes of the conventional cell, and run from Γ up to the wave that doubles the primitive cell. A point with * is interpolated, which is least sure for the lowest branches, and can make a real mode imaginary. At ζ = 0 the longitudinal modes have their shift for that direction.", "The values leave out spin–orbit coupling.", "The remaining notes are on the crystal's structure and ground state.", "Without spin–orbit coupling, a narrow gap in r²SCAN+rVV10 of a compound of Sb, Te, Hg or Tl can be too wide as well as too narrow."], "values": {"has_imaginary_modes": false, "highest_frequency_cm-1": 438, "optical_frequencies_at_gamma_cm-1": [18, 18, 35, 48, 48, 51, 51, 96, 102, 261, 261, 261, 261, 263, 263, 263, 263, 278, 284, 438, 438], "frequencies_at_zone_boundary_cm-1": {"A": [12, 12, 12, 12, 24, 24, 49, 49, 49, 49, 99, 99, 261, 261, 261, 261, 263, 263, 263, 263, 284, 284, 438, 438], "M": [51, 55, 57, 58, 72, 76, 77, 78, 98, 101, 128, 129, 226, 227, 252, 252, 253, 254, 293, 294, 314, 321, 421, 422], "L": [54, 54, 56, 56, 74, 74, 78, 78, 99, 99, 128, 128, 226, 226, 252, 252, 254, 254, 293, 293, 318, 318, 422, 422]}, "dispersion_cm-1": {"(ζ, 0, 0)": {"ζ = 0": [0, 0, 0, 18, 18, 35, 48, 48, 51, 51, 96, 102, 261, 261, 261, 263, 263, 263, 263, 278, 284, 293, 438, 438], "ζ = 1/8*": [20, 26, 32, 35, 47, 50, 55, 58, 70, 72, 95, 99, 254, 254, 258, 259, 260, 261, 276, 282, 288, 292, 434, 434], "ζ = 1/4": [44, 46, 46, 50, 64, 69, 70, 71, 95, 97, 104, 105, 230, 231, 254, 254, 256, 256, 288, 293, 298, 305, 426, 427], "ζ = 3/8*": [54, 56, 57, 62, 64, 65, 76, 77, 100, 102, 121, 123, 224, 224, 251, 252, 253, 254, 291, 294, 310, 318, 422, 423], "ζ = 1/2": [51, 55, 57, 58, 72, 76, 77, 78, 98, 101, 128, 129, 226, 227, 252, 252, 253, 254, 293, 294, 314, 321, 421, 422]}, "(ζ, ζ, 0)": {"ζ = 0": [0, 0, 0, 18, 18, 35, 48, 48, 51, 51, 96, 102, 261, 261, 261, 263, 263, 263, 263, 278, 284, 293, 438, 438], "ζ = 1/6*": [48, 48, 59, 64, 66, 67, 83, 84, 93, 96, 105, 107, 226, 226, 256, 256, 260, 260, 287, 289, 296, 302, 424, 425], "ζ = 1/4": [49, 55, 66, 70, 85, 87, 93, 97, 103, 105, 117, 119, 222, 222, 255, 255, 258, 259, 283, 284, 298, 301, 418, 420], "ζ = 1/3*": [49, 49, 78, 78, 93, 93, 95, 98, 112, 114, 119, 119, 221, 221, 253, 254, 255, 257, 280, 280, 296, 296, 417, 417], "ζ = 1/2": [51, 55, 57, 58, 72, 76, 77, 78, 98, 101, 128, 129, 226, 227, 252, 252, 253, 254, 293, 294, 314, 321, 421, 422]}, "(0, 0, ζ)": {"ζ = 0": [0, 0, 0, 18, 18, 35, 48, 48, 51, 51, 96, 102, 261, 261, 261, 261, 263, 263, 263, 263, 284, 285, 438, 438], "ζ = 1/8*": [3, 3, 6, 18, 18, 34, 48, 48, 50, 50, 97, 101, 261, 261, 261, 261, 263, 263, 263, 263, 284, 285, 438, 438], "ζ = 1/4*": [7, 7, 13, 16, 16, 32, 48, 48, 50, 50, 97, 101, 261, 261, 261, 261, 263, 263, 263, 263, 284, 285, 438, 438], "ζ = 3/8*": [10, 10, 15, 15, 18, 28, 49, 49, 50, 50, 98, 100, 261, 261, 261, 261, 263, 263, 263, 263, 284, 285, 438, 438], "ζ = 1/2": [12, 12, 12, 12, 24, 24, 49, 49, 49, 49, 99, 99, 261, 261, 261, 261, 263, 263, 263, 263, 284, 284, 438, 438]}}, "density_of_states": {"bin_width_cm-1": 25, "percent_of_modes": [1, 5, 19, 14, 10, 1, 0, 0, 5, 3, 18, 11, 5, 0, 0, 0, 6, 2]}, "mean_frequency_cm-1": 185, "mean_frequency_by_element_cm-1": {"Al": 268, "Te": 102}, "debye_temperature_of_the_mean_frequency_K": 355, "widest_gap_cm-1": 96, "branch_groups": [{"branches": 12, "range_cm-1": [0, 129], "kinetic_energy_percent": {"Te": 87, "Al": 13}}, {"branches": 10, "range_cm-1": [221, 321], "kinetic_energy_percent": {"Al": 85, "Te": 15}}, {"branches": 2, "range_cm-1": [417, 438], "kinetic_energy_percent": {"Al": 98}}], "zero_point_energy_meV_per_atom": 34.4, "vibrational_free_energy_meV_per_atom": {"50 K": 33, "100 K": 28, "200 K": 7, "298 K": -24, "600 K": -163, "1000 K": -405}, "vibrational_entropy_J_per_K_mol_atoms": {"50 K": 5.7, "100 K": 13.7, "200 K": 26.3, "298 K": 35.0, "600 K": 51.7, "1000 K": 64.2}, "isochoric_heat_capacity_J_per_K_mol_atoms": {"50 K": 8.7, "100 K": 14.8, "200 K": 20.9, "298 K": 22.9, "600 K": 24.4, "1000 K": 24.7}, "isochoric_specific_heat_at_298_K_J_per_g_K": 0.296, "mean_on_site_force_constant_N_per_m": {"Al": 129, "Te": 111}, "rms_displacement_along_one_axis_at_298_K_Å": {"Al": 0.12, "Te": 0.116}, "rms_displacement_along_one_axis_at_0_K_Å": {"Al": 0.057, "Te": 0.042}, "rms_displacement_by_axis_at_298_K_Å": {"Al": {"c": 0.126, "perpendicular to c": 0.117}, "Te": {"c": 0.131, "perpendicular to c": 0.107}}}, "structure": {"cell": {"a": 4.08, "c": 17.404}, "sites": [["Al", "4f", "1/3", "2/3", 0.1764], ["Te", "4f", "1/3", "2/3", 0.6035]], "relaxed_in": "r²SCAN+rVV10", "starting_structure": "a calculated one, made by putting other elements into a structure from the Materials Project or the Crystallography Open Database and relaxing it with the learned potential PET-OMat"}, "ground_state": {"method": "r²SCAN+rVV10", "program": "dft", "energy_above_hull_meV_per_atom": 2, "magnetic_order": "none"}, "notes_on_the_results": {"notes": ["The optical frequencies at Γ are without the shift of the longitudinal modes, which takes none above the highest.", "The zone's boundary is listed only where a wave doubles the cell. The softest mode there has 83% of its kinetic energy on Te and 17% on Al, and moves the atoms mostly perpendicular to c."]}, "run_times": {"this_property": ["r²SCAN+rVV10 single point (8 atoms, 128 k-points): 11 s on 4 vCPUs (AMD EPYC).", "r²SCAN+rVV10 single point, 29 runs: from 9 s (8 atoms, 128 k-points) to 46 s (32 atoms, 32 k-points) on 16 vCPUs, summing to 12 min.", "r²SCAN DFPT permittivity and Born charges with their ground state (8 atoms, 98 k-points, 243-point k-mesh for the density and further k-points of its own for the field's response): 27 s on 16 vCPUs (AMD EPYC).", "phonopy, phonon spectrum and thermal properties from given force constants (8 atoms): 2 s on 4 vCPUs (Intel Xeon).", "phonopy, phonon density of states from given force constants (8 atoms): 2 s on 4 vCPUs (Intel Xeon).", "phonopy, phonon dispersion from given force constants (8 atoms): 1 s on 4 vCPUs (Intel Xeon).", "Together these used 3.2 vCPU-hours."]}}